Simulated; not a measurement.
{"formula": "Ba3Sc2O6", "space_group": "I4/mmm", "property": "surface energy and band edges", "of": {"face": "(1 0 3)", "termination": "Ba, with 2 O at 0.73 Å beneath it as cut"}, "method": {"name": "r²SCAN on a slab, with HSE06 for the band edges that are marked so", "program": "dft", "known_error": "In our tests on ten faces, ionisation energies were on average 0.4 eV off in HSE06 and 0.8 in r²SCAN, and up to 1.1 and 1.7 too low (MgO), and seven faces' affinities 0.3 and 0.4 eV off on average, and up to 0.9 and 1.2; the surface energy is untested."}, "notes": ["Those differ slightly, which adds to the error of any difference between the runs, and can by itself fail a check.", "The band edges are the crystal's own, and leave out the face's states in the gap.", "The cut breaks 23.3 Ba–O (2.77 to 2.95 Å) and 3.9 Sc–O (2.11 Å) bonds per nm², for the two new faces together.", "The slab is bare and stoichiometric. A learned potential (PET-OMat) chose its cut and starting positions, from which r²SCAN relaxed it, with its middle held. A reconstruction may have been missed.", "The remaining notes are on the crystal's structure and ground state.", "The gap in r²SCAN is typically 20 to 30% too narrow, by our tests."], "caution": "Some of these results are doubtful; see the notes after them.", "values": {"surface_energy_J_per_m2": 1.04, "ionisation_energy_eV": 3.18, "electron_affinity_eV": 0.77, "ionisation_energy_hse06_eV": 3.81, "electron_affinity_hse06_eV": 0.39, "gap_at_face_eV": 1.87, "filled_surface_states_above_valence_top_eV": 0.26, "empty_surface_states_below_conduction_bottom_eV": 0.28, "tensile_surface_stress_averaged_over_directions_N_per_m": 0.6, "outer_atoms_move_out_from_slab_middle_A": {"Ba": -0.19}}, "structure": {"cell": {"a": 4.149, "c": 21.417}, "sites": [["Ba", "2a", 0, 0, 0], ["Ba", "4e", 0, 0, 0.1817], ["Sc", "4e", 0, 0, 0.3971], ["O", "4e", 0, 0, 0.3058], ["O", "8g", 0, 0.5, 0.0856]], "relaxed_in": "r²SCAN", "starting_structure": "a calculated one, made by putting other elements into a structure from the Materials Project or the Crystallography Open Database and relaxing it with the learned potential PET-OMat", "slab": {"atoms": 55, "thickness_A": 17.9, "surface_cell": {"a": 4.15, "b": 12.56, "gamma": 99.5}}}, "ground_state": {"method": "r²SCAN", "program": "dft", "energy_above_hull_meV_per_atom": 0, "magnetic_order": "none"}, "notes_on_the_results": {"notes": ["The lowest of the face's empty states lies only 1.05 eV under the vacuum level, and so may reach well outside the face.", "Another cut of this face gives 0.97 J/m²."]}, "run_times": {"this_property": ["The learned potential PET-OMat, first guess at the structure, which DFT may not use (11 atoms): 7 s on 4 vCPUs (Intel Xeon).", "The learned potential PET-OMat, screening and relaxations of candidate slabs, 3 runs (at most 128 atoms): from 53 s (1 face) to 3.0 min (13 faces) on 16 vCPUs, summing to 4.8 min.", "r²SCAN relaxation in a fixed cell, 2 runs (16 k-points, cell with vacuum): 9 s (11 atoms, 3 steps) and 12 s (22 atoms, 2 steps) on 4 vCPUs.", "r²SCAN relaxation in a fixed cell, 6 runs (8 k-points, cell with vacuum): from 20 s (33 atoms, 6 steps) to 34 s (55 atoms, 6 steps) on 16 vCPUs (AMD EPYC), summing to 2.8 min.", "r²SCAN single point, 11 runs: from 5 s (11 atoms, 9 k-points, cell with vacuum) to 30 s (33 atoms, 10 k-points, cell with vacuum) on 4 vCPUs, summing to 2.6 min.", "r²SCAN single point, 4 runs (10 k-points, cell with vacuum): from 11 s (33 atoms) to 22 s (55 atoms) on 16 vCPUs (AMD EPYC), summing to 73 s.", "r²SCAN single point with band energies, 4 runs (cell with vacuum): from 10 s (22 atoms, 25 k-points, bands at 23 k-points) to 47 s (55 atoms, 10 k-points, bands at 24 k-points) on 16 vCPUs (AMD EPYC), summing to 2.4 min.", "r²SCAN single point with band energies, 2 runs (11 atoms, bands at 1 k-point): 4 s (49 k-points) and 5 s (64 k-points) on 4 vCPUs (AMD EPYC).", "HSE06 single point (11 atoms, 64 k-points): 12 s on 16 vCPUs (AMD EPYC).", "HSE06 single point, 4 runs (cell with vacuum): from 19 s (11 atoms, 9 k-points) to 7.9 min (33 atoms, 9 k-points) on 16 vCPUs (AMD EPYC), summing to 16 min.", "Together these used 7.6 vCPU-hours.", "These runs were for 4 cuts of its faces together."]}}